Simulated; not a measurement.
{"title": "Selective deposition: binding and first reactions of GeCl₄ [germanium tetrachloride] on bare Ge(100), with buckled dimers (p(2×2))", "notation": "A star marks what is bound to the surface.", "series": [{"series": "Selective deposition: GeCl₄ [germanium tetrachloride] on each surface", "what_changes": "the surface"}, {"series": "Selective deposition: each precursor on bare Ge(100), with buckled dimers (p(2×2))", "what_changes": "the precursor"}], "method": {"slab": "The slab was cut from the bulk crystal, with 7 atomic layers and an H-capped back. The lowest 2 layers and their H are held. For this record DFT relaxed all but the 32 held atoms of the slab's 72 (Ge₅₆H₁₆), in a periodic cell of 11.31 by 11.31 Å at 90° (1.28 nm²) that is 27.5 Å high.", "dft": "Plane-wave PAW DFT, with a cutoff of 510 eV (around which the plane waves fade out), a 2×2 mesh of k-points shifted from Γ by 0.5 and 0.5 of a step, Gaussian smearing of 0.01 eV and a dipole correction. Each gas is one molecule in a box, at the same cutoff. Structures were converged on r²SCAN+rVV10's own forces, to 0.03 eV/Å unless a doubt says otherwise, by our optimiser, in which a learned potential only chooses the next point. Each energy is then a single point with a search for lower electronic states, magnetic ones included. The values in HSE06-D3(BJ), optB88-vdW and rev-vdW-DF2 are such single points on r²SCAN+rVV10's structures, and not those methods' own minima or saddles. ωB97M-V was run only where r²SCAN+rVV10 gives the slab a gap of over 1.2 eV in all the states concerned.", "search_for_poses": "Poses of the whole molecule were proposed by the learned potential PET-MAD-S 1.6.0 and another learned potential, from 208 starts and by brief heating. DFT relaxed 6 of the lowest. The bound state is the lowest that stayed whole, of those and of the reactions' own starts, and a lower one may exist.", "search_for_reactions": "The sorts of reaction were chosen by rule, from the molecule's groups and the face's sites. Each was searched with the potential PET-MAD (PET-MAD-S 1.6, learned from r²SCAN without spin), with D3(BJ) added, from many docked starts at a few sites of each kind and from the lowest poses, by climbing from half-made bonds and by driving them. A second search with a learned potential proposed further paths. DFT followed the likeliest paths of the likeliest sorts, going by their tops and by how firmly their products are held. A product is its own path's, and a lower one may lie at another site. A saddle has a negative curvature in DFT, and was followed down on both sides. No barrier was searched for between the gas, the bound state and a path's own start. A lower path, or another reaction altogether, may exist.", "warnings": "The optimiser's points go through the program's interface for dynamics, which can warn of a trajectory's energy whenever the search jumps to an unrelated structure. A real change of electronic state at a given structure shows against its single point, and is then listed as a doubt.", "states": "All of these are r²SCAN+rVV10's, unless a key names another method. An atom's number is its place in the cell, and a bonded neighbour is any atom within about 1.3 times the sum of the covalent radii, which at a saddle can be a mere contact. Energies count from the surface before the step, with any arriving gas far away. An imaginary wavenumber is from DFT's curvature along a direction that the optimiser's model gave, so its size is a lower limit. Bader's charges are left out where their basins were doubtful, and on a slab with covalent bonds between like atoms, where their signs can mislead. Löwdin's are on another scale, and are too positive by the electrons that their orbitals miss, as their mean shows. A slab's gap and edges are those of the whole thin slab at its k-points, surface states and underside included, so they aren't the material's own. Those points omit Γ, so they can overstate even the slab's gap, and serve only to compare states. Where a molecule has no bound empty level, its LUMO is a state of its box. The dipole is the whole cell's, and is positive where its positive end is on top. Lists of vibrations hold the other atoms still, and so can give a smaller imaginary one. Positions are those of the molecule and the atoms that hold it, with the vacuum along +z."}, "known_errors": ["This method's transition states missed our check against measurements: r²SCAN+rVV10 put 18 of 19, mostly of small molecules on silicon and metals, lower against the gas than experiments do, and was off by 0.38 eV on average (76% of their mean size, or 3.7 decades in a rate at 250 °C), and rev-vdW-DF2 by 0.30 eV (59%). A second check judged r²SCAN+rVV10's mean errors by pass marks that we fixed beforehand. Its measurements are mostly of small molecules, and its desorptions mostly of weakly bound ones, near 200 K. The 55 free-energy barriers to desorption from metals were 22% off, mostly too high, which passes, but is no better than guessing one value for all (rev-vdW-DF2 was 30% off, mostly too low, and misses). Without Au and Ag r²SCAN+rVV10's error is 32%, which would miss. The 31 on bare oxides and graphite were 18% off, which passes (rev-vdW-DF2 was 29% off, and misses). The 20 prefactors of desorption were 1.5 decades off, mostly too high, which only just passes, but is no better than guessing one value for all. The 16 free-energy barriers to a first reaction on metals were 26% off, mostly too low, which misses (rev-vdW-DF2 was 26% off, mostly too low, and misses). The 14 free-energy barriers to a layer's decomposition on metals were 51% off, mostly too high, which misses, and is no better than guessing one value for all (rev-vdW-DF2 was 50% off, and misses). The worst was four times too high, in a perfect layer that left its fragments no free site, and 3 more layers gave no value. The 10 chances that a precursor reacts at a collision were 4.2 decades off, too high in 8, which misses, and is no better than guessing one value for all (rev-vdW-DF2 was 4.0 decades off, too high in 8, and misses). About half of those references are our estimates from the dose that saturates a face, whereas the calculation is for its best site. The 12 chances that H₂ or CH₄ reacts at a collision with a metal were 1.6 decades off, too high in 12, which passes (rev-vdW-DF2 was 1.0 decades off, too high in 10, and passes). The 43 full layers' densities were 27% off, which misses. On metals the outcome was right for 42 of 43 molecules that react on heating, and 18 of 27 that leave whole, which misses. Another 5 of its slowest cases hadn't ended. No rate was checked for a precursor of Mo, Ru or Hf, on a native oxide, or for any precursor on a layer.", "In r²SCAN+rVV10, 39 bound states moved by 0.02 eV on average (1% of the binding), and by 0.2 eV at most. The tops of 34 fastest reactions moved by 0.11 eV (11% of the barrier): four were lower by 0.1 to 0.5 eV, and three were higher, the worst by 0.8 and 1.2 eV. Once a slower reaction's top fell by 0.5 eV, which made it the fastest. Both searches share their potentials and their rules for sites, so they can miss the same path.", "Outside the rates, energies are electronic ones, extrapolated to no smearing, with no zero-point, thermal or entropy terms and no spin–orbit coupling. They hold for this slab and coverage, and the slab's size wasn't varied for this case.", "The face is one ideal slab, without steps, defects or impurities other than any that its description names, and it carries one such molecule in each cell.", "These are calculated steps on ideal slabs, and no forecast of whether or where a film grows, even where the methods agree. A rule that we built on such steps called 22 of 50 published cases of selective deposition rightly (44%), where always saying “no selectivity” gets 25."], "doubts": ["The p(2×2) buckling stands in for the real face's closely related c(4×2).", "Scissions were searched for within a row of dimers. One across the trough between two rows is given only if a pose fell that way, and its top might be lower, as one molecule's was by 0.25 eV."], "binding": {"value": {"quantity": "adsorption energy, which is negative where it binds. With its sign turned it's the barrier to desorption, if none lies in the way of adsorption", "eV": {"r²SCAN+rVV10": -0.47, "HSE06-D3(BJ)": -0.66, "optB88-vdW": -0.56, "rev-vdW-DF2": -0.42}, "agreement": "The slab's 4 methods with dispersion agree on the sign, and span 0.24 eV, or 51% of r²SCAN+rVV10's value."}, "relaxed_poses_above_the_lowest_in_r²SCAN+rVV10_eV": "0.00 (it reacted), 0.26 (it reacted), 0.78 (it reacted), 1.88, 1.91, 1.93. These are the relaxations' own energies, before any search for a lower magnetic state.", "held_by": "no bond or hydrogen bond, going by distances", "shortest_distances_Å": {"its Cl to the face's Ge": 3.18}, "states": {"the surface alone": {"bonded_neighbours_Å": {"Ge41": "Ge49 2.44, Ge33 2.48, Ge36 2.49, Ge56 2.53", "Ge49": "Ge42 2.44, Ge41 2.44, Ge52 2.53"}, "loewdin_charges_e": {"Ge41": 0.0, "Ge49": 0.2, "mean of all atoms": 0.03}, "gap_eV": {"r²SCAN+rVV10": 0.42, "HSE06-D3(BJ)": 0.76}, "band_edges_from_the_vacuum_eV": {"r²SCAN+rVV10": {"highest_filled": -5.0, "lowest_empty": -4.58}, "HSE06-D3(BJ)": {"highest_filled": -5.1, "lowest_empty": -4.34}}, "dipole_e_Å": -0.15}, "the free molecule": {"bonded_neighbours_Å": {"Ge73": "Cl77 2.11, Cl74 2.11, Cl76 2.11, Cl75 2.11", "Cl74": "Ge73 2.11"}, "loewdin_charges_e": {"Ge73": 1.06, "Cl74": -0.19, "mean of all atoms": 0.06}, "homo_lumo_gap_eV": {"r²SCAN+rVV10": 5.29, "HSE06-D3(BJ)": 6.33}}, "the bound molecule": {"bonded_neighbours_Å": {"Ge41": "Ge49 2.45, Ge36 2.47, Ge33 2.48, Ge56 2.53", "Ge49": "Ge42 2.44, Ge41 2.45, Ge52 2.55", "Ge73": "Cl75 2.11, Cl77 2.11, Cl76 2.12, Cl74 2.13", "Cl74": "Ge73 2.13"}, "loewdin_charges_e": {"Ge41": 0.0, "Ge49": 0.2, "Ge73": 1.04, "Cl74": -0.15, "mean of all atoms": 0.03}, "gap_eV": {"r²SCAN+rVV10": 0.44, "HSE06-D3(BJ)": 0.78}, "dipole_e_Å": -0.01}}, "vibrations": {"method": "r²SCAN+rVV10, harmonic, with imaginary wavenumbers written as negative", "moving_atoms": "Cl4Ge", "zero_point_energy_less_the_reactants_eV": 0.01, "wavenumbers_per_cm": [451, 444, 426, 376, 167, 164, 163, 128, 122, 47, 36, 27, 22, 18, 6]}, "positions_Å": "Ge33 2.83 5.66 12.71; Ge36 5.65 2.81 12.45; Ge41 4.24 4.09 14.01; Ge42 7.23 7.12 14.07; Ge49 6.35 4.99 14.85; Ge52 8.04 3.27 15.69; Ge56 3.29 2.42 15.66; Ge73 5.53 7.41 18.44; Cl74 4.49 6.00 17.22; Cl75 4.39 7.79 20.17; Cl76 5.82 9.21 17.37; Cl77 7.40 6.55 18.95"}, "reactions": [{"sort": "scission of its Ge–Cl bond", "equation": "GeCl₄ → GeCl₃* + Cl*", "reacting_bonds": {"where_the_path's_search_began": "with the molecule's Ge brought to a Ge atom bonded to three Ge, and its Cl to a Ge atom bonded to three Ge, across the bond between those", "bonds_to_form": ["Ge73–Ge54", "Cl74–Ge55"], "bonds_to_break": ["Ge73–Cl74"], "bonds_free_to_break_or_stay": ["Ge54–Ge55"]}, "outcome": "One saddle was found on the path.", "values": [{"quantity": "barrier, from the bound molecule to the highest saddle", "eV": {"r²SCAN+rVV10": 0.21, "HSE06-D3(BJ)": 0.26, "optB88-vdW": 0.23, "rev-vdW-DF2": 0.2}, "agreement": "The slab's 4 methods with dispersion span 0.06 eV, or 29% of r²SCAN+rVV10's value."}, {"quantity": "energy of the highest saddle, from the reactants apart", "eV": {"r²SCAN+rVV10": -0.26, "HSE06-D3(BJ)": -0.4, "optB88-vdW": -0.33, "rev-vdW-DF2": -0.22}, "agreement": "The slab's 4 methods with dispersion agree on the sign, and span 0.18 eV, or 69% of r²SCAN+rVV10's value."}, {"quantity": "reaction energy with all the products on the surface, from the reactants apart", "eV": {"r²SCAN+rVV10": -2.48, "HSE06-D3(BJ)": -2.66, "optB88-vdW": -2.46, "rev-vdW-DF2": -2.29}, "agreement": "The slab's 4 methods with dispersion agree on the sign, and span 0.37 eV, or 15% of r²SCAN+rVV10's value."}], "states": [{"state": "the path's start", "is": "a minimum", "energy_eV": -0.42, "lengths_Å": {"Ge73–Ge54": 4.2, "Cl74–Ge55": 2.99, "Ge73–Cl74": 2.14, "Ge54–Ge55": 2.56}, "bonded_neighbours_Å": {"Ge54": "Ge46 2.53, Ge43 2.53, Ge55 2.56", "Ge55": "Ge48 2.45, Ge47 2.45, Ge54 2.56", "Ge73": "Cl77 2.11, Cl75 2.11, Cl76 2.11, Cl74 2.14", "Cl74": "Ge73 2.14"}, "loewdin_charges_e": {"Ge54": -0.12, "Ge55": 0.19, "Ge73": 1.04, "Cl74": -0.14, "mean of all atoms": 0.03}, "gap_eV": {"r²SCAN+rVV10": 0.46, "HSE06-D3(BJ)": 0.81}, "dipole_e_Å": 0.06}, {"state": "the saddle", "is": "a saddle", "energy_eV": -0.26, "lengths_Å": {"Ge73–Ge54": 3.33, "Cl74–Ge55": 2.65, "Ge73–Cl74": 2.21, "Ge54–Ge55": 2.52}, "angles_deg": {"Cl74–Ge73–Ge54": 80, "Ge55–Ge54–Ge73": 83, "Ge73–Cl74–Ge55": 108, "Ge54–Ge55–Cl74": 89}, "imaginary_wavenumber_per_cm": 81, "bonded_neighbours_Å": {"Ge54": "Ge46 2.50, Ge43 2.50, Ge55 2.52", "Ge55": "Ge47 2.45, Ge48 2.45, Ge54 2.52, Cl74 2.65", "Ge73": "Cl77 2.13, Cl75 2.13, Cl76 2.14, Cl74 2.21", "Cl74": "Ge73 2.21, Ge55 2.65"}, "loewdin_charges_e": {"Ge54": -0.14, "Ge55": 0.19, "Ge73": 0.99, "Cl74": -0.11, "mean of all atoms": 0.03}, "gap_eV": {"r²SCAN+rVV10": 0.5, "HSE06-D3(BJ)": 0.85}, "dipole_e_Å": -0.17}, {"state": "the path's end", "is": "a minimum", "energy_eV": -2.48, "lengths_Å": {"Ge73–Ge54": 2.46, "Cl74–Ge55": 2.19, "Ge73–Cl74": 4.17, "Ge54–Ge55": 2.52}, "bonded_neighbours_Å": {"Ge54": "Ge46 2.44, Ge73 2.46, Ge43 2.46, Ge55 2.52", "Ge55": "Cl74 2.19, Ge47 2.46, Ge48 2.47, Ge54 2.52", "Ge73": "Cl76 2.14, Cl77 2.17, Cl75 2.30, Ge54 2.46", "Cl74": "Ge55 2.19"}, "loewdin_charges_e": {"Ge54": -0.01, "Ge55": 0.31, "Ge73": 0.76, "Cl74": -0.26, "mean of all atoms": 0.03}, "gap_eV": {"r²SCAN+rVV10": 0.7, "HSE06-D3(BJ)": 1.06}, "dipole_e_Å": -0.48, "other_bonds_since_the_reactants": "Ge53–Cl75 formed"}], "vibrations_at_its_top": {"method": "r²SCAN+rVV10, harmonic, with imaginary wavenumbers written as negative", "moving_atoms": "Cl4Ge3", "zero_point_energy_less_the_reactants_eV": 0.0, "wavenumbers_per_cm": [440, 417, 388, 306, 226, 213, 193, 178, 172, 169, 149, 123, 116, 101, 86, 63, 51, 27, 23, 8, -80]}, "positions_Å": {"the saddle": "Ge43 4.11 9.89 14.04; Ge46 1.42 7.21 14.04; Ge47 -1.46 9.73 14.04; Ge48 1.58 12.78 14.04; Ge54 2.35 8.96 15.56; Ge55 0.63 10.68 14.88; Ge73 1.45 9.86 18.64; Cl74 0.14 11.17 17.44; Cl75 0.90 7.80 18.57; Cl76 0.83 10.48 20.58; Cl77 3.50 10.42 18.58", "the path's end": "Ge43 4.23 9.95 14.03; Ge46 1.31 7.15 13.81; Ge47 -1.46 9.72 14.03; Ge48 1.59 12.75 14.06; Ge53 -0.66 6.37 15.04; Ge54 2.18 9.05 15.07; Ge55 0.43 10.86 15.13; Ge73 2.38 7.80 17.18; Cl74 0.01 11.22 17.25; Cl75 0.65 6.29 17.30; Cl76 2.35 8.62 19.15; Cl77 4.09 6.44 17.14"}}], "other_sorts_that_were_searched": [{"sort": "a reaction in which its Ge–Cl bond parts", "equation": "GeCl₄ → GeCl₃* + Cl*", "outcome": "A proposed pose had this reaction, but DFT found no way to it from the gas."}], "rates": {"about": "Rates are by transition-state theory, from each named method's energies on r²SCAN+rVV10's structures, with a value for each temperature. The spread is the range of the methods' logarithms. rev-vdW-DF2 and optB88-vdW are close kin, so their agreement shows little. Gases are ideal, with their translation, rigid rotation, symmetry number and spin. Calculated vibrations are r²SCAN+rVV10's harmonic ones, of the whole molecule and of the surface's light atoms that it engages. A small imaginary one counts as real, and any under 50 cm⁻¹ is raised to that. Every site is taken to cover 0.2 nm², to match the calculated one, to ignore its neighbours and to trap each molecule that strikes it while it's empty. Desorption follows from that by detailed balance. “At once” marks a constant over kT/h, about 10¹³ s⁻¹, where this theory fails and no spread is given. A reaction's rate is how fast an unreacted site is converted for good, if that were its only reaction. A product can fall back until its by-product leaves, or until a further step uses it up, which is assumed to take a second. Only the time that a site spends unreacted is counted, so a rate can exceed that step's. The rate includes the wait for a molecule, so it can't exceed the collisions, and methods that all reach that limit may still differ on the barrier. Tunnelling, other conformers and a weakly bound molecule's free gliding are left out, so the spread isn't the whole error. These are single steps on an ideal face, and not rates of growth.", "celsius": [150, 250, 350, 450], "gas_pressure_Pa": 10, "log10_collisions_with_a_site_per_second": [4.2, 4.2, 4.2, 4.1], "the_whole_molecule": {"vibrations": "calculated", "entropy_of_adsorption_J_per_mol_K_at_250_C_and_1_bar": -148, "desorption": {"log10_prefactor_per_second_at_250_C": 15.7, "arrhenius_activation_energy_eV_at_250_C": {"r²SCAN+rVV10": 0.36, "rev-vdW-DF2": 0.31, "optB88-vdW": 0.45, "HSE06-D3(BJ)": 0.54}, "log10_rate_constant_per_second": {"r²SCAN+rVV10": [11.5, 12.3, 12.8, "at once"], "rev-vdW-DF2": [12.0, 12.7, "at once", "at once"], "optB88-vdW": [10.3, 11.4, 12.1, 12.5], "HSE06-D3(BJ)": [9.2, 10.5, 11.3, 11.9], "spread": [2.8, 2.2, null, null]}}, "log10_share_of_sites_taken_if_it_did_not_react": {"r²SCAN+rVV10": [-7.2, -8.1, -8.7, -9.1], "rev-vdW-DF2": [-7.8, -8.6, -9.0, -9.4], "optB88-vdW": [-6.1, -7.2, -7.9, -8.4], "HSE06-D3(BJ)": [-5.0, -6.3, -7.1, -7.7], "spread": [2.8, 2.3, 1.9, 1.7]}}, "reactions": [{"equation": "GeCl₄ → GeCl₃* + Cl*", "vibrations": "calculated", "over_its_transition_state_from_the_bound_molecule": {"log10_prefactor_per_second_at_250_C": 12.2, "arrhenius_activation_energy_eV_at_250_C": {"r²SCAN+rVV10": 0.2, "rev-vdW-DF2": 0.2, "optB88-vdW": 0.23, "HSE06-D3(BJ)": 0.26}, "log10_rate_constant_per_second": {"r²SCAN+rVV10": [9.7, 10.2, 10.5, 10.8], "rev-vdW-DF2": [9.8, 10.2, 10.6, 10.8], "optB88-vdW": [9.5, 10.0, 10.3, 10.6], "HSE06-D3(BJ)": [9.1, 9.7, 10.1, 10.4], "spread": [0.7, 0.5, 0.5, 0.4]}}, "log10_reverse_rate_constant_per_second": {"r²SCAN+rVV10": [-14.5, -9.4, -6.0, -3.5], "rev-vdW-DF2": [-12.7, -8.0, -4.8, -2.4], "optB88-vdW": [-13.4, -8.5, -5.2, -2.8], "HSE06-D3(BJ)": [-14.9, -9.8, -6.3, -3.7], "spread": [2.2, 1.8, 1.5, 1.3]}, "log10_chance_that_a_colliding_molecule_reacts_before_it_leaves": {"r²SCAN+rVV10": [-1.7, -2.1, -2.3, -2.4], "rev-vdW-DF2": [-2.2, -2.5, -2.7, -2.7], "optB88-vdW": [-0.9, -1.4, -1.7, -1.9], "HSE06-D3(BJ)": [-0.3, -0.8, -1.2, -1.5], "spread": [1.9, 1.7, 1.5, 1.2]}, "log10_rate_per_site_per_second": {"r²SCAN+rVV10": [2.5, 2.1, 1.9, 1.7], "rev-vdW-DF2": [2.0, 1.7, 1.5, 1.4], "optB88-vdW": [3.3, 2.8, 2.4, 2.2], "HSE06-D3(BJ)": [3.9, 3.4, 3.0, 2.7], "spread": [1.9, 1.7, 1.5, 1.3]}}]}, "run_times": ["placing of the adsorbate's starts, by geometry alone: 3 s on 4 vCPUs (AMD EPYC).", "relaxations with a learned potential, and not DFT, 2 runs (77 atoms): 2 to 22 s each on one shared H100.", "anneals by molecular dynamics, and relaxations with a learned potential, and not DFT, 3 runs (77 atoms): 37 to 66 s each on one shared H100.", "search for poses with the learned potential PET-MAD-S 1.6.0 and D3 (77 atoms): 887 s on 16 vCPUs (AMD EPYC).", "r²SCAN+rVV10 relaxation, with the learned potential PET-MAD choosing the steps, 12 runs (72 to 77 atoms): 60 to 534 s each on 16 vCPUs (AMD EPYC, Intel Xeon).", "r²SCAN+rVV10 single point, with a search for lower electronic states, 10 runs (72 to 77 atoms): 163 to 756 s each on 16 vCPUs (AMD EPYC, Intel Xeon).", "r²SCAN+rVV10 relaxation of a molecule in the DFT code, with the learned potential PET-MAD choosing the steps (5 atoms): 73 s on 8 vCPUs (Intel Xeon).", "r²SCAN+rVV10 single point of a molecule in the DFT code, with a search for lower electronic states (5 atoms): 90 s on 8 vCPUs (Intel Xeon).", "search for the step's paths with the learned potential PET-MAD and D3(BJ) (77 atoms): 3,373 s on 16 vCPUs (AMD EPYC).", "first guesses at the step's saddles with the learned potential PET-MAD and D3(BJ) (77 atoms): 232 s on 16 vCPUs (AMD EPYC).", "searches for saddles and their ends with a learned potential, and not DFT, 3 runs (77 atoms): 7 to 197 s each on one shared H100.", "turning groups about their bonds, with no energies: 2 s on 4 vCPUs (AMD EPYC).", "checks of the proposed structures with the learned potential PET-MAD and D3(BJ) (77 atoms): 127 s on 8 vCPUs (AMD EPYC).", "r²SCAN+rVV10 search for saddles and their ends in the DFT code, with the learned potential PET-MAD choosing the steps, 2 runs (77 atoms): 1,300 to 3,170 s each on 32 vCPUs (AMD EPYC, Intel Xeon).", "rev-vdW-DF2 single point of a molecule in the DFT code, with a search for lower electronic states (5 atoms): 64 s on 8 vCPUs (Intel Xeon).", "optB88-vdW single point of a molecule in the DFT code, with a search for lower electronic states (5 atoms): 76 s on 8 vCPUs (Intel Xeon).", "HSE06-D3(BJ) single point of a molecule in the DFT code, with a search for lower electronic states (5 atoms): 75 s on 8 vCPUs (Intel Xeon).", "rev-vdW-DF2 single point, with a search for lower electronic states, 3 runs (72 to 77 atoms): 168 to 335 s each on 16 vCPUs (AMD EPYC, Intel Xeon).", "optB88-vdW single point, with a search for lower electronic states, 3 runs (72 to 77 atoms): 111 to 128 s each on 16 vCPUs (AMD EPYC).", "HSE06-D3(BJ) single point, with a search for lower electronic states, 3 runs (72 to 77 atoms): 1,006 to 1,510 s each on 16 vCPUs (Intel Xeon).", "rev-vdW-DF2 single points on 3 structures in the DFT code, with a search for lower electronic states (77 atoms): 358 s on 16 vCPUs (AMD EPYC).", "optB88-vdW single points on 3 structures in the DFT code, with a search for lower electronic states (77 atoms): 381 s on 16 vCPUs (AMD EPYC).", "HSE06-D3(BJ) single points on 3 structures in the DFT code, with a search for lower electronic states (77 atoms): 2,194 s on 16 vCPUs (AMD EPYC).", "r²SCAN+rVV10 force constants by finite differences in the DFT code, 4 runs (72 to 77 atoms): 210 to 1,765 s each on 16 vCPUs (AMD EPYC, Intel Xeon).", "r²SCAN+rVV10 force constants by finite differences in the DFT code (5 atoms): 538 s on 8 vCPUs (Intel Xeon)."]}